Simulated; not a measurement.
{"film": "borosilicate glass with four B to 15 Si", "guest": "Cd", "charge": "0", "method": "Plane-wave PAW DFT in our DFT code, at Γ, in fixed periodic cells with one added atom of the guest. Many starts were proposed by a learned potential, and r²SCAN found every structure here, with a cutoff of 330 eV, coarse grids and a held total spin. Energies are single points at those structures, with a free spin and the program's search for lower electronic states, in r²SCAN, r²SCAN+rVV10 and PBEsol at 570 eV, and in HSE06 and DD-PBE0 at 510 eV. (The cutoffs are smooth, and the program's warnings quote their upper ends, 10% higher.) Another method may prefer another site, spin or path than r²SCAN's. DD-PBE0 is PBE0 with 1/ε∞ of exact exchange, here 0.47. A full shell with a wide gap was tested for a magnetic state only in r²SCAN. There is no spin–orbit coupling, and no thermal or zero-point term. A cell's highest filled and lowest empty Kohn–Sham levels are given where they lie at the guest, shifted for its images, which can put them outside the gap.", "cells": "The film is modelled by 5 periodic cells, with no surface, which were chosen from 12 for a low energy and a wide gap. Each was built from chosen groups, with no dangling bond, by Wooten, Winer and Weaire's bond switching on our own rough springs, at a chosen 2.12 g/cm³, so its chemistry is assumed, and a deposited film has more defects. The learned potential PET-MAD-S 1.6 then relaxed each, with or without a brief anneal, and kept whichever of 40 or more local disturbances lowered it, and r²SCAN+rVV10 relaxed it to zero stress. This record uses 2 of them.", "check_against_measurements": "This film and charge haven't been checked. In the method's main check, which it missed, singly charged ions' barriers in SiO₂ and As₂Se₃ were about a quarter too low. Six looser comparisons were from 56% too low to 31% too high, and four disputed or doubtful measurements were missed by factors of 2 to 9.", "known_errors": "Cells' barriers scatter by a median 21% of their mean. A missed chain leaves a barrier too high, and a missed site too low. Searched twice as hard from another seed, 11 barriers under 2.8 eV moved by a mean of 7% (37% at worst). Higher ones are usually too high: 11 moved by a mean of 12% (39% at worst), mostly downwards. The RPA, at r²SCAN's structures, differed from 113 full shells' barriers by a mean of 4%, and VASP's r²SCAN from 14 barriers by 1%. In cells four times as large, 9 barriers at charge +1 moved by a mean of 1.4%, and 3 other saddles weren't found again. Real films have rarer and deeper traps, and other defects, than a few small cells do.", "film_alone": {"atoms_in_a_cell": {"Si": 30, "B": 8, "O": 72}, "density_g_per_cm3": 2.11, "r²SCAN_permittivity_at_Γ_as_a_median_of_three_cells": {"static": 3.62, "optical": 2.11}, "gap_at_Γ_eV": {"r²SCAN": 6.36, "r²SCAN+rVV10": 6.22, "PBEsol": 5.68, "HSE06": 7.48, "DD-PBE0": 10.54}}, "definitions": "A cell's barrier is the highest top on the lowest chain of hops found that takes the guest from its lowest site to a site at least 10 Å away, and counts from the lowest site. The search, in r²SCAN, pulled the guest from the low sites in many directions, ran elastic bands between some of them, converged the saddles that mattered, and relaxed to both sides of each. The other methods were run only at the first site and r²SCAN's one or two highest tops, so they can miss their own highest. It's that atom's own barrier, with no field and no other defect. The charge is the whole cell's, and the barrier has no correction for its images. The film's strain energy is that of its atoms as they stand, with the guest taken away, over the untouched film. Its lasting change compares the last site with the first, each emptied and relaxed. Two of the film's atoms count as bonded up to 0.33 Å over their covalent radii's sum, unless both are Si, Ge, B or P and they share two or more N, O or C neighbours. A bond is listed as broken or made only if their distance also changes by over 0.5 Å, and a metal's contacts with metals, Si or Ge aren't listed.", "this_charge's_mean_energy_over_the_stablest_at_mid-gap_eV": {"r²SCAN": 0.0, "HSE06": 0.0}, "mean_barrier_eV": {"r²SCAN": 1.32, "r²SCAN+rVV10": 1.26, "PBEsol": 1.13, "HSE06": 1.55, "DD-PBE0": 1.51}, "methods_spread_percent_of_r²SCAN's": 32, "methods_agree_on_the_cells'_order": true, "rates": {"about": "log₁₀ of the rate a second of such a move, from each method's mean barrier, with an assumed prefactor of 10¹³ a second, no field, and the film and the charge unchanged. An error of 0.2 eV is 1.5 powers of ten at 400 °C.", "100 °C": {"r²SCAN": -4.8, "r²SCAN+rVV10": -4.0, "PBEsol": -2.3, "HSE06": -7.9, "DD-PBE0": -7.4, "r²SCAN's_slowest_and_fastest_cells": [-9.2, -0.5]}, "400 °C": {"r²SCAN": 3.1, "r²SCAN+rVV10": 3.6, "PBEsol": 4.5, "HSE06": 1.4, "DD-PBE0": 1.7, "r²SCAN's_slowest_and_fastest_cells": [0.7, 5.5]}}, "by_cell": {"cell 1": {"search": "110 pulls and 4 bands met 10 sites and 4 converged saddles, in 3,734 force calls, until nothing was left to try.", "barrier_eV": {"r²SCAN": 1.0, "r²SCAN+rVV10": 0.96, "PBEsol": 0.84, "HSE06": 1.17, "DD-PBE0": 1.14}, "r²SCAN": {"lowest_site": {"film's_bonds_changed": "none", "neighbours_Å": "none (the nearest is O at 3.57)", "guest's_Bader_charge_e": 0.1, "cell's_moment_μB": 0, "highest_filled_level": {"over_the_film's_valence_edge_eV": 2.63, "share_on_the_guest": 0.81}, "film's_strain_energy_eV": 0.0, "atoms_within_3.6_Å_of_the_guest_xyz": "O -3.10 1.77 -0.09"}, "highest_top": {"distance_from_the_lowest_site_Å": 5.5, "film's_bonds_changed_since_then": "none", "neighbours_Å": "B 2.73", "guest's_Bader_charge_e": 0.16, "cell's_moment_μB": 0, "highest_filled_level": {"over_the_film's_valence_edge_eV": 3.02, "share_on_the_guest": 0.67}, "film's_strain_energy_eV": 0.4, "atoms_within_3.6_Å_of_the_guest_xyz": "O -0.60 0.96 -2.49; B 0.75 -1.60 2.09; O -0.59 -1.64 2.33; O 0.51 2.72 -0.91; O 1.54 -0.57 2.54; O 0.41 -1.53 -2.76; Si -0.64 2.49 -2.00; O 1.35 -2.66 1.47; Si -0.68 -0.44 -3.28"}, "hops": [{"top_eV": 1.0, "neighbours_at_the_top_Å": "B 2.73", "next_site_eV": 0.23, "neighbours_there_Å": "none (the nearest is O at 3.16)", "guest_moves_Å": 7.8, "film's_largest_move_Å": 0.3, "lesser_sites_passed": 1}, {"top_eV": 0.5, "neighbours_at_the_top_Å": "none (the nearest is O at 2.72)", "next_site_eV": 0.27, "neighbours_there_Å": "none (the nearest is O at 3.05)", "guest_moves_Å": 5.3, "film's_largest_move_Å": 0.3}], "film's_bonds_changed_at_the_end": "none", "lasting_change_in_the_film_eV": 0.0}}, "cell 2": {"search": "112 pulls and 2 bands met 13 sites and 9 converged saddles, in 4,975 force calls, of which the last 3,965 gained little or nothing.", "barrier_eV": {"r²SCAN": 1.64, "r²SCAN+rVV10": 1.56, "PBEsol": 1.41, "HSE06": 1.92, "DD-PBE0": 1.88}, "r²SCAN": {"lowest_site": {"film's_bonds_changed": "none", "neighbours_Å": "none (the nearest is O at 3.49)", "guest's_Bader_charge_e": 0.09, "cell's_moment_μB": 0, "highest_filled_level": {"over_the_film's_valence_edge_eV": 2.42, "share_on_the_guest": 0.84}, "film's_strain_energy_eV": 0.0, "atoms_within_3.6_Å_of_the_guest_xyz": "O -0.50 -3.45 0.03"}, "highest_top": {"distance_from_the_lowest_site_Å": 9.3, "film's_bonds_changed_since_then": "none", "neighbours_Å": "O 2.69", "guest's_Bader_charge_e": 0.15, "cell's_moment_μB": 0, "highest_filled_level": {"over_the_film's_valence_edge_eV": 3.49, "share_on_the_guest": 0.64}, "film's_strain_energy_eV": 0.6, "atoms_within_3.6_Å_of_the_guest_xyz": "O 1.29 -1.80 -1.53; O -0.23 1.46 2.33; O -2.48 1.00 0.84; B 0.81 -1.07 -2.57; O 1.09 0.24 -2.74; O -2.42 0.45 -1.76; O 1.93 -0.15 2.50; Si -1.83 1.44 2.25; Si -2.81 1.54 -0.65; O 2.18 -2.28 0.95; Si 2.58 -1.98 -0.57; Si 1.29 1.28 2.85"}, "hops": [{"top_eV": 0.61, "neighbours_at_the_top_Å": "none (the nearest is O at 2.87)", "next_site_eV": 0.37, "neighbours_there_Å": "none (the nearest is O at 2.97)", "guest_moves_Å": 4.4, "film's_largest_move_Å": 0.3}, {"top_eV": 0.78, "neighbours_at_the_top_Å": "none (the nearest is O at 2.88)", "next_site_eV": 0.53, "neighbours_there_Å": "none (the nearest is O at 2.97)", "guest_moves_Å": 3.8, "film's_largest_move_Å": 0.3}, {"top_eV": 1.51, "neighbours_at_the_top_Å": "Si 3.02", "next_site_eV": 1.2, "neighbours_there_Å": "none (the nearest is O at 2.86)", "guest_moves_Å": 6.0, "film's_largest_move_Å": 0.4, "lesser_sites_passed": 1}, {"top_eV": 1.64, "neighbours_at_the_top_Å": "O 2.69", "next_site_eV": 0.17, "neighbours_there_Å": "none (the nearest is O at 3.25)", "guest_moves_Å": 4.5, "film's_largest_move_Å": 0.5}, {"top_eV": 0.44, "neighbours_at_the_top_Å": "none (the nearest is O at 2.88)", "next_site_eV": 0.41, "neighbours_there_Å": "none (the nearest is O at 2.90)", "guest_moves_Å": 2.4, "film's_largest_move_Å": 0.3}], "film's_bonds_changed_at_the_end": "none", "lasting_change_in_the_film_eV": 0.0}}}, "run_times": ["further relaxations at one charge, in r²SCAN at the searches' cutoff, in our DFT code, 2 runs (111 atoms): 74 to 102 s each on one H100.", "a stretch of the search for hops, in r²SCAN at the searches' cutoff, in our DFT code, 2 runs (111 atoms): 386 to 482 s each on one H100.", "single points in r²SCAN, with the search for lower states, in our DFT code, 5 runs (110 to 111 atoms): 154 to 367 s each on 8 vCPUs (AMD EPYC 9755).", "single points in r²SCAN, then r²SCAN+rVV10, then PBEsol, with the search for lower states, in our DFT code, 5 runs (111 atoms): 77 to 126 s each on 8 vCPUs (AMD EPYC 9755).", "single points in HSE06, then DD-PBE0, with the search for lower states, in our DFT code, 5 runs (111 atoms): 17 to 27 s each on one H100.", "relaxations of the film with the guest taken out, in r²SCAN at the searches' cutoff, in our DFT code, 2 runs (110 atoms): 285 to 327 s each on 4 vCPUs (AMD EPYC 9755)."]}